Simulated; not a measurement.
{"formula": "SrIr12B6", "space_group": "R-3m", "property": "electric field gradients and quadrupole couplings", "method": {"name": "r²SCAN", "program": "dft", "known_error": "These runs use's own PAW data, which differ from the ground state's."}, "notes": ["The gradients are for atoms at rest. Vzz is the tensor's principal value of largest size. A coupling is the size of eQVzz/h, for the isotope's tabulated quadrupole moment Q (Stone, IAEA, INDC(NDS)-0833, 2021). A site's number counts its element's sites in the structure's order.", "Spin–orbit coupling is left out, which can move the gradients at and beside Ir. In our tests it moved some heavy elements' by next to nothing, and Bi's in Bi₂Se₃ by over half."], "caution": "Some of these results are doubtful; see the notes after them.", "structure": {"cell": {"a": 10.221, "c": 8.201}, "sites": [["Sr", "3a", 0, 0, 0], ["Ir", "18g", 0.3649, 0, 0.5], ["Ir", "18h", 0.0882, 0.9118, 0.3614], ["B", "18h", 0.1454, 0.8546, 0.6262]], "relaxed_in": "r²SCAN", "starting_structure": "a calculated one from the Alexandria database"}, "values": {"sites": {"Sr": {"Vzz_1e21_V_per_m2": -4.62, "asymmetry": 0.0, "isotope": "87Sr", "quadrupole_coupling_size_MHz": 34.1, "highest_NQR_line_MHz": 5.68}, "Ir1": {"Vzz_1e21_V_per_m2": -14.1, "asymmetry": 0.94, "Vzz_axis": "at 40° to its shortest bond (to B)", "isotope": "191Ir", "quadrupole_coupling_size_MHz": 279, "highest_NQR_line_MHz": 159}, "Ir2": {"Vzz_1e21_V_per_m2": 10.5, "asymmetry": 0.52, "Vzz_axis": "at 86° to its shortest bond (to B)", "isotope": "191Ir", "quadrupole_coupling_size_MHz": 208, "highest_NQR_line_MHz": 109}, "B": {"Vzz_1e21_V_per_m2": -0.51, "asymmetry": 0.85, "isotope": "11B", "quadrupole_coupling_size_MHz": 0.5, "highest_NQR_line_MHz": 0.278}}}, "ground_state": {"method": "r²SCAN", "program": "dft", "energy_above_hull_meV_per_atom": 45, "magnetic_order": "none"}, "notes_on_the_results": {"notes": ["By Löwdin's projections in the DFT code, Ir1's d orbitals hold 7.82 electrons, and dxy + dx²−y² − (dxz + dyz)/2 − dz² is +0.04, with z along the axis of Vzz; Ir2's d orbitals hold 7.84 electrons, and dxy + dx²−y² − (dxz + dyz)/2 − dz² is −0.03, with z along the axis of Vzz. These counts move charge from anions to cations, so they compare only between sites with like neighbours, and to about 0.03 electron. A positive imbalance makes Vzz more positive, but uneven p orbitals, which aren't counted, often outweigh it.", "The gradient at Ir1 and Ir2 is less sure than the known error says.", "At Sr and B, a coarser mesh of k-points may change the gradient by up to a quarter, or by 0.04 × 10²¹ V/m² where it is small.", "Where the asymmetry is near 1, Vzz's sign and axis say little."]}, "run_times": {"this_property": ["r²SCAN single point with electric field gradients (19 atoms, 800 k-points): 77 s on 4 vCPUs (Intel Xeon).", "r²SCAN single point with electric field gradients on a coarser k-mesh as a check (19 atoms, 350 k-points): 28 s on 4 vCPUs (Intel Xeon).", "r²SCAN single point (19 atoms, 350 k-points): 21 s on 16 vCPUs (Intel Xeon).", "Together these used 13 vCPU-minutes."]}}